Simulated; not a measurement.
{"formula": "TiPd4Zn5", "space_group": "P4/mmm", "property": "orbital make-up of the electronic states", "method": {"name": "r²SCAN, with Löwdin's projections of the states", "program": "our DFT code", "known_error": "In our tests on 61 crystals, our DFT code and VASP agreed within 0.05 eV on a centre and 1 point on a share nine times in ten, but another choice of orbitals often changes a share by 10 to 60% of itself, and typically moves a centre by 0.1 eV, or by 0.3 for an early metal's d and 0.7 for a metal's p."}, "notes": ["Our DFT code projects the states on free atoms' orbitals, made orthogonal by Löwdin's method, and our own script averages over energy, so counts and shares are approximate.", "A shell's centre is the mean energy of the middle 80% of its filled states, over all its element's atoms, and its marks are the means around their 10% and 90% points. Its count includes its share of the bonds, so a formally empty shell has one too.", "In our tests against measurement (in arXiv:1505.05245 and arXiv:2007.11150), r²SCAN put the d states of Zn and Cd 1.6 to 3.2 eV too high.", "Energies are from the Fermi level, and states are counted down to −12 eV, or −17 for Ti 3d and Zn 3d. A shell may have gaps between its marks, so its centre is a mean and needn't be a level. Weight in a distant band can pull a mark far out, and the centre too.", "Densities of states are of both spins, and are converged to about 5%, except beside narrow peaks and in dips. Those at the Fermi level are averaged over about 0.1 eV, so beside a steep edge they take in its tail.", "The remaining notes are on the crystal's structure and ground state.", "r²SCAN can give a metal moments that are too large, or that the real one lacks, and can choose the wrong order."], "caution": "Some of these results are doubtful; see the notes after them.", "values": {"filled_shells": {"Ti 3d": {"electrons_per_atom": 3.2, "centre_eV": -1.52, "lower_mark_eV": -4.5, "upper_mark_eV": -0.3}, "Pd 4d": {"electrons_per_atom": 9.6, "centre_eV": -3.36, "lower_mark_eV": -5.6, "upper_mark_eV": -2.0}, "Zn 3d": {"electrons_per_atom": 10.0, "centre_eV": -7.48, "lower_mark_eV": -7.8, "upper_mark_eV": -6.7}}, "states_at_the_fermi_level_per_eV_per_atom": 0.39, "mean_states_per_eV_per_atom_in_ranges_from_the_fermi_level": {"−1.5 to 0 eV": 0.37, "−0.3 to 0 eV": 0.4, "0 to 0.3 eV": 0.39, "0 to 1.5 eV": 0.44}, "shares_at_the_fermi_level_percent": {"Ti 3d": 31, "Pd 4d": 21, "Zn 3d": 1, "the rest": 47}, "states_at_the_fermi_level_per_eV_per_atom_of_its_element": {"Ti 3d": 1.19, "Pd 4d": 0.2, "Zn 3d": 0.009}}, "structure": {"cell": {"a": 3.057, "c": 15.241}, "sites": [["Ti", "1a", 0, 0, 0], ["Pd", "2g", 0, 0, 0.2077], ["Pd", "2g", 0, 0, 0.4026], ["Zn", "1d", 0.5, 0.5, 0.5], ["Zn", "2h", 0.5, 0.5, 0.1117], ["Zn", "2h", 0.5, 0.5, 0.3043]], "relaxed_in": "r²SCAN", "starting_structure": "a calculated one from the Alexandria database"}, "ground_state": {"method": "r²SCAN", "program": "our DFT code", "energy_above_hull_meV_per_atom": 34, "magnetic_order": "antiferromagnetic", "kind_of_order_is_decided_in_this_method": false}, "notes_on_the_results": {"notes": ["Within 1.5 eV of the Fermi level the density of states, per eV and atom and averaged over about 0.1 eV, is highest (0.53) at +0.90 eV. Within 1.5 eV of the Fermi level it is lowest (0.32) at −0.75 eV.", "The rest of the states lies in shells that aren't named, such as most elements' outer s, or in no orbital, as between the atoms. At the Fermi level it is so large that the named shells are a poor description. Most metals' empty p shells aren't projected on, so their neighbours' counts and shares take in part of that weight.", "The remaining notes are on the crystal's structure and ground state.", "Started from a learned potential's guess instead, DFT relaxes the crystal into another form, with space group P4/mmm and 14.25 Å³ per atom, which is 3 meV per atom lower.", "The magnetic order is undecided, since the lowest states are too close to rank with confidence."]}, "run_times": {"this_property": ["Our DFT code, r²SCAN single point with density of states, with its SCF unconverged (20 atoms, 432 k-points, 1,323-point k-mesh for the density of states, spin-polarised): 7.5 min on 16 vCPUs (Intel Xeon).", "Our DFT code, r²SCAN single point with density of states (20 atoms, 432 k-points, 1,323-point k-mesh for the density of states, spin-polarised): 12 min on 32 vCPUs (Intel Xeon).", "Together these used 8.2 vCPU-hours."]}}